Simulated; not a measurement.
{"step": "cyclo[CH(SiCl3)CHCHCHCH]* → cyclo[CH(SiCl2)CHCHCHCH]* + Cl*", "face": "C54-TiSi₂(111)", "about": "Part of a network of reactions for the thermal atomic layer deposition of TiSi2 on itself. The slab was cut from the crystal at rev-vdW-DF2's lattice (a = 4.805, b = 8.267, c = 8.541 Å), and is 6.9 Å thick, with its lowest 42% of atoms held and Si outermost. In rev-vdW-DF2 it had the lowest surface energy of 26 endings of 9 low-index faces that aren't polar, each in its smallest cell, at chemical potentials midway between those of the film's equilibria with its two neighbouring solids. In rev-vdW-DF2's tests of this slab with Cl, CO and an adatom, a finer k-mesh than the energies' moved an energy of adsorption by up to 0.01 eV (1.1%), a wider cell (where the site was the same) by 0.006 eV (0.5%), and more held layers by 0.04 eV (3.5%), where the percentages are of those energies' mean size. The film is taken to be this form of the crystal, though it may grow in another, or be amorphous.", "method": "Plane-wave PAW DFT in our DFT code. rev-vdW-DF2 made the structures and vibrations, from starts that learned potentials proposed, and r²SCAN+rVV10, optB88-vdW and RPBE are single points on those structures. optB88-vdW is close kin to rev-vdW-DF2, so their agreement shows little, and RPBE has no dispersion, so it binds large fragments too weakly. A star marks what is adsorbed. Each fragment is alone in its cell on a clean face, where a film that grows is crowded and rough. Energies are electronic, with no zero-point energy unless they say so. The slab is Ti24Si48, with its lowest 30 atoms held, in a cell of 1.36 nm² by 25 Å, with a dipole correction. Its k-mesh is 2×2 shifted for structures and 3×3 for energies, which are extrapolated from a Gaussian smearing of 0.2 eV. Each energy had a search for lower electronic states. rev-vdW-DF2's also tested for a magnet, and the other methods have spin only where it found one. Wavenumbers are with the slab held still, so by the reduced mass the stretch of a bond to one of its atoms is too low, by up to about half where that atom is much the lighter. Reactants and products are each at their lowest found, and apart, from runs that aren't among those timed here. For a metal complex that any cycle doses, a whole silane, H2, O2, O3 and N2O, that is only among the forms in which it lands from the gas. Free molecules and solids were relaxed in rev-vdW-DF2 too, in cells and meshes of their own, and each method has one cutoff for them and the slab. Atoms count as bonded within 1.22 times the sum of their covalent radii plus 0.1 Å, and hollows of different stacking aren't told apart.", "search": "The learned potential PET-MAD began 18 scans and 40 guesses with the bonds half made, and refined the lowest, which it also tried at 24 other places. Another learned potential climbed from 32 copies of the lowest tops. DFT tried 4 of the lowest paths, and a lower one may exist. Moves between sites and conformers are taken to be faster than the step. One calculator jumped between all these structures, which is the likely cause of any warning on its trajectory's energy.", "known_errors": ["Against 15 barriers of small molecules on Ru, Rh, Ir and NiAl, derived from measurements (three are those of functionals that match molecular beams, one of them RPBE), the mean absolute error was 0.41 eV (46% of the mean size) in rev-vdW-DF2, 0.50 (55%) in r²SCAN+rVV10, 0.35 (39%) in optB88-vdW and 0.16 (18%) in RPBE. On average rev-vdW-DF2 put the 7 from the gas 0.56 eV (77%) too low, the 5 splittings on the surface 0.29 eV (31%) too low and the 3 recombinations 0.28 eV (22%) too high. In rev-vdW-DF2, 29 differences between them of over 0.2 eV (0.87 on average) were 58% off, and 86% had the right sign. So rev-vdW-DF2 missed our pass mark (0.2 eV and 25%, with differences under 50% off and 85% right in sign). RPBE met it. Trends between faces are barely tested. No measured case had a halogen, a precursor or a large ligand, or was on Mo or a silicide.", "A random 162 steps were searched again on PET-MAD alone, about three times as hard and from another seed. In rev-vdW-DF2 its top was over 0.1 eV lower (about 14% of a typical barrier) in 24, and that much higher in 11. Only 10 of the lower ones were converged saddles that lead to the products, and those were at most 0.5 eV lower.", "As a test of the program alone, VASP made r²SCAN+rVV10 single points on the same structures for 1099 steps of smaller fragments without spin. Its barriers differed from our DFT code's by a mean 0.004 eV (0.6% of their mean size), and by at most 0.03."], "outcome": "The top is a saddle that was converged on DFT's forces, with a negative curvature along its mode. DFT relaxations from its two sides gave the structures before and after it. Those could stop at 0.05 eV/Å, so either may be a shelf and no true minimum.", "top_above_the_reactants_eV": {"rev-vdW-DF2": 0.98, "r²SCAN+rVV10": 1.12, "optB88-vdW": 1.02, "RPBE": 0.91, "range": "0.21 eV, 21% of their mean size (0.14 eV without RPBE)"}, "top_above_the_free_molecule_eV": {"rev-vdW-DF2": 0.2, "r²SCAN+rVV10": 0.34, "optB88-vdW": 0.12, "RPBE": 1.33, "range": "1.21 eV, 243% of their mean size (0.22 eV without RPBE)", "signs": "agree"}, "reaction_energy_eV": {"rev-vdW-DF2": -0.45, "r²SCAN+rVV10": -0.33, "optB88-vdW": -0.37, "RPBE": -0.11, "range": "0.34 eV, 108% of their mean size (0.12 eV without RPBE)", "signs": "agree"}, "rates": {"about": "By transition-state theory, at kT/h over the highest in free energy of the top and the two sides, with no tunnelling, diffusion or count of equivalent paths. Where two fragments meet, a constant is per site, and is to be multiplied by both coverages. The adsorbate's atoms vibrate harmonically on a rigid slab, with imaginary modes and those under 50 cm⁻¹ raised to that, which understates the entropy of what is loosely bound.", "°C": [200, 300, 400], "forward": {"rev-vdW-DF2_zero_point_change_to_the_top_eV": -0.04, "rev-vdW-DF2_prefactor_over_the_top_at_300_°C_per_s": "7.9e+13", "log10_rate_constant_per_s": {"rev-vdW-DF2": [3.8, 5.6, 6.9], "r²SCAN+rVV10": [2.2, 4.4, 5.9], "optB88-vdW": [3.3, 5.3, 6.6], "RPBE": [4.5, 6.3, 7.5], "range": [2.3, 1.9, 1.6], "range_without_RPBE": [1.6, 1.2, 1.0]}}, "backward": {"rev-vdW-DF2_zero_point_change_to_the_top_eV": 0.0, "rev-vdW-DF2_prefactor_over_the_top_at_300_°C_per_s": "4.8e+12", "log10_rate_constant_per_s": {"rev-vdW-DF2": [-2.6, 0.1, 2.0], "r²SCAN+rVV10": [-2.7, 0.0, 1.9], "optB88-vdW": [-2.2, 0.4, 2.3], "RPBE": [1.9, 3.8, 5.1], "range": [4.6, 3.8, 3.2], "range_without_RPBE": [0.5, 0.4, 0.4]}}, "from_the_gas": {"about": "Of an ideal gas that is trapped at every collision, and then either leaves or takes this step, on 15 sites a nm².", "collisions_per_site_and_s_at_10_Pa": [5700.0, 5200.0, 4800.0], "log10_chance_per_collision": {"rev-vdW-DF2": [-7.5, -6.9, -6.5], "r²SCAN+rVV10": [-8.9, -8.1, -7.5], "optB88-vdW": [-6.6, -6.2, -5.9], "RPBE": [-19.5, -16.9, -15.0], "range": [12.9, 10.7, 9.1], "range_without_RPBE": [2.3, 1.9, 1.6]}}}, "in_rev-vdW-DF2": {"apart": {"cyclo[CH(SiCl3)CHCHCHCH]*": "C to 1 Si (×2)", "Cl*": "Cl to 1 Si and 1 Ti", "cyclo[CH(SiCl2)CHCHCHCH]*": "Si to 1 Si and 1 Ti"}, "along_the_path": {"before": {"eV_against_the_top_on_the_structures_mesh": -0.86, "parting_Cl1–Si2_Å": 2.06, "bonded": "no bond to the slab"}, "top": {"eV_against_the_top_on_the_structures_mesh": 0.0, "parting_Cl1–Si2_Å": 2.38, "bonded": "Cl to 1 Ti; Si to 1 Si"}, "after": {"eV_against_the_top_on_the_structures_mesh": -0.96, "parting_Cl1–Si2_Å": 4.1, "bonded": "Cl to 1 Si and 1 Ti; Si to 1 Si"}}, "at_the_top": {"bonds_to_the_slab_Å": {"Cl1–Ti(s)": [2.59], "Si2–Si(s)": [2.69]}, "own_bonds_Å": {"Cl1–Si2": 2.38, "Si2–Cl3": 2.11, "Si2–Cl4": 2.09, "Si2–C5": 1.93, "C5–C7": 1.49, "C7–C9": 1.36, "C9–C11": 1.45, "C5–C13": 1.5, "C11–C13": 1.36}, "bader_charge_e": -0.38, "bader_charges_e": {"Cl1": -0.64, "Si2": 2.28, "Cl3": -0.73, "Cl4": -0.72, "C5": -0.62, "C7": -0.05, "C9": -0.02, "C11": -0.02, "C13": -0.07}, "work_function_eV": {"clean": 4.68, "with_it": 4.95}, "d_band_centre_of_the_bonded_atoms_when_clean_eV": 1.13, "largest_move_of_a_slab_atom_Å": 0.14, "wavenumbers_cm-1": "79i 26 32 46 59 75 82 88 107 129 160 183 201 228 261 388 471 479 547 668 685 743 801 815 900 917 936 964 993 1016 1079 1104 1175 1271 1366 1452 1551 2936 3106 3118 3128 3142", "structure_Å": "Cl1 0.00 0.00 1.73; Si2 0.94 1.97 2.67; Cl3 3.00 2.44 2.73; Cl4 0.74 1.07 4.54; C5 -0.17 3.56 2.75; H6 0.06 4.11 1.83; C7 0.13 4.30 4.01; H8 1.08 4.78 4.22; C9 -0.96 4.24 4.81; H10 -1.05 4.68 5.81; C11 -2.02 3.50 4.14; H12 -3.00 3.30 4.57; C13 -1.58 3.11 2.92; H14 -2.14 2.53 2.18; Ti(s) -0.13 0.01 -0.85; Si(s) 1.13 2.18 0.00"}}, "notes": ["cyclo[CH(SiCl3)CHCHCHCH]* is taken as it lands from the gas, with no full bond from its Si to the slab. A form with one may be much lower, and may be the one in which it lands on another face.", "In RPBE the reactant lies above the free molecule at this structure, so that method's rates here mean little."], "run_times": ["a search for a fragment's poses with the learned potential PET-MAD (86 atoms): 689 s on 16 vCPUs (AMD EPYC).", "a search for a step's saddles with the learned potential PET-MAD (86 atoms): 1,361 s on 16 vCPUs (AMD EPYC).", "rev-vdW-DF2 search for a saddle and its ends in our DFT code, with the learned potential PET-MAD choosing the steps, 2 runs (86 atoms): 714 to 1,044 s each on 16 vCPUs (AMD EPYC).", "rev-vdW-DF2 relaxation of a slab in our DFT code (72 atoms): 25 s on 16 vCPUs (AMD EPYC).", "rev-vdW-DF2 single point on a slab in our DFT code, with a search for lower electronic states, 3 runs (72 to 86 atoms): 14 to 358 s each on 16 vCPUs (AMD EPYC).", "r²SCAN+rVV10 single point on a slab in our DFT code, with a search for lower electronic states, 2 runs (72 to 86 atoms): 85 to 203 s each on 16 vCPUs (AMD EPYC).", "optB88-vdW single point on a slab in our DFT code, with a search for lower electronic states, 2 runs (72 to 86 atoms): 27 to 67 s each on 16 vCPUs (AMD EPYC).", "RPBE single point on a slab in our DFT code, with a search for lower electronic states, 2 runs (72 to 86 atoms): 19 to 57 s each on 16 vCPUs (AMD EPYC).", "searches for saddles and their ends with a learned potential, and not DFT (86 atoms): 22 s on one shared H100.", "rev-vdW-DF2 force constants of an adsorbate by finite differences in our DFT code, 3 runs (86 atoms): 443 to 626 s each on 16 vCPUs (AMD EPYC)."]}